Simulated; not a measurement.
{"material": "BiTeI on InSe", "family": "stacked monolayers of unlike semiconductors", "design": {"first": "InSe", "second": "BiTeI"}, "what": "The band offsets of one monolayer on another. The barrier for an electron is the second sheet's conduction edge less the first's, and for a hole the first's valence edge less the second's. Where a sheet's two faces are of different elements, the one named last faces the other sheet. A polar sheet's free structure may be given either way up. No sheet's stability was tested. Structures are Cartesian, in Å.", "method": "The programs are VASP 6.6.1 (our patched build r9) and our DFT code, both without spin polarisation. Each free sheet is relaxed in r²SCAN+rVV10 in VASP, within its structure type, after a rough relaxation in PBEsol. Its band edges against the vacuum are from HSE06 in VASP, plus a shift by spin–orbit coupling. Its r²SCAN edges, which are given for comparison, are also VASP's, without the coupling. For InSe, the spin–orbit shift is from r²SCAN in VASP. For BiTeI, the spin–orbit shift is the difference between HSE06's bands with and without the coupling, in our DFT code. That sheet's bands are then interpolated onto a finer k-mesh, with the help of r²SCAN's bands with the coupling, also from our DFT code. The rise in the vacuum level across BiTeI is from HSE06 in VASP, plus what the coupling adds to it in our DFT code's HSE06. A slightly strained common cell gives the spacing, the binding and the dipole that joining makes, which is added to the offsets. The stack is relaxed in r²SCAN+rVV10 in VASP, with no dipole correction, and then in our DFT code, with a dipole correction, to forces of 0.03 eV/Å. Its binding and dipole are from single points in r²SCAN+rVV10 in our DFT code, with a dipole correction and without spin–orbit coupling. The common cell stands for a twisted or incommensurate stack, on which the spacing and binding depend. The sheets' mixing of states and screening of each other are left out, as are excitons, and an alloy is one ordered cell. The check against measurements used only VASP, with spin–orbit shifts from r²SCAN, so the steps in our DFT code are untested against measurement.", "check_against_measurements": {"summary": "No barrier for electrons was scored against a measurement in this family. Five between dichalcogenides of Mo, W or Pt were missed by 0.07 eV on average (Baranowski 2017, Li 2021, Catanzaro 2023, Zhao 2024, Zhang 2025). The one that was found for another sheet, from MoS₂ into BN, is converted from two measurements for holes that disagree (Xing 2020, Huberich 2026), and the calculation is 1.3 eV under their mean. The barrier for holes failed its check, mostly through doubtful measurements that it missed by up to 2.8 eV, as from WSe₂ into SnS₂ (Zribi 2019). It was 0.4 to 0.5 eV too small into BN from three dichalcogenides (Ulstrup 2019, Sushko 2020, Magorrian 2022), and 0.4 too large from MoSe₂ into PbI₂ (Xiao 2020). From WS₂ into GaS it is 0.97 eV, against 0.58 for stoichiometric GaS and 0.92 for a sulphur-poor film (Lu 2021). The least change below is a guess from those misses. No binding energy was checked.", "properties": {"barrier for electrons": {"bar": "unchecked", "least_change_taken_as_resolved": "0.6 eV"}}, "failed": {"barrier for holes": "an error in a change of 1.12 eV, against a bar of 0.35 and 1.07 for predicting no change, mostly through three doubtful measurements among nine"}}, "caution": "Some of these results are doubtful; see the notes after them.", "first": {"name": "InSe", "formula": "InSe", "structure_type": "like GaSe, with pairs of bonded cations", "edges_against_the_facing_vacuum_eV": {"r2SCAN": {"valence": -6.247, "conduction": -4.191}, "HSE06": {"valence": -6.51, "conduction": -4.098}, "HSE06_with_spin_orbit_shift": {"valence": -6.481, "conduction": -4.092}}, "edges_in_this_cell's_zone": ["0.26 Å⁻¹ from Γ", "Γ"], "gap_eV": 2.388, "least_direct_gap_eV": 2.426, "vacuum_rise_from_far_to_facing_side_eV": 0.0, "before_relaxing": {"symbols": ["Se", "In", "In", "Se"], "cell": [[4.0348, 0.0, 0.0], [-2.0174, 3.494239, 0.0], [0.0, 0.0, 19.238218]], "positions": [[0.0, 2.329493, 7.0], [0.0, 0.0, 8.199109], [0.0, 0.0, 11.039109], [0.0, 2.329493, 12.238218]]}, "relaxed": {"symbols": ["Se", "In", "In", "Se"], "cell": [[4.011502, 0.0, 0.0], [-2.005751, 3.474063, 0.0], [0.0, 0.0, 19.338105]], "positions": [[-0.0, 2.316042, 7.0], [-0.0, 0.0, 8.276036], [-0.0, 0.0, 11.062069], [-0.0, 2.316042, 12.338105]]}}, "second": {"name": "BiTeI", "formula": "BiTeI", "structure_type": "octahedra, like CdI₂", "edges_against_the_facing_vacuum_eV": {"r2SCAN": {"valence": -6.195, "conduction": -4.311}, "HSE06": {"valence": -6.44, "conduction": -4.316}, "HSE06_with_spin_orbit_shift": {"valence": -6.296, "conduction": -5.323}}, "edges_in_this_cell's_zone": ["0.24 Å⁻¹ from Γ", "0.07 Å⁻¹ from Γ"], "gap_eV": 0.974, "least_direct_gap_eV": 1.144, "vacuum_rise_from_far_to_facing_side_eV": 0.572, "before_relaxing": {"symbols": ["I", "Bi", "Te"], "cell": [[4.3043, 0.0, 0.0], [-2.15215, 3.727633, 0.0], [0.0, 0.0, 17.378938]], "positions": [[0.0, 2.485089, 7.0], [0.0, 0.0, 8.698362], [2.15215, 1.242544, 10.378938]]}, "relaxed": {"symbols": ["I", "Bi", "Te"], "cell": [[4.355657, 0.0, 0.0], [-2.177829, 3.77211, 0.0], [0.0, 0.0, 17.788384]], "positions": [[-0.0, 2.51474, 7.0], [-0.0, 0.0, 9.077752], [2.177829, 1.25737, 10.788384]]}}, "alignment": "type I, with both carriers lowest in BiTeI", "barriers_from_first_into_second_eV": {"electron": -1.25, "hole": -0.164}, "stack": {"principal_strains": [[-0.021, -0.021], [0.0224, 0.0224]], "spacing_A": 3.569, "rigid_binding_meV_per_A2": 10.79, "rise_of_second_sheet_by_the_dipole_eV": -0.02, "before_relaxing": {"symbols": ["Se", "In", "In", "Se", "Se", "In", "In", "Se", "Se", "In", "In", "Se", "Se", "In", "In", "Se", "Se", "In", "In", "Se", "Se", "In", "In", "Se", "Se", "In", "In", "Se", "Se", "In", "In", "Se", "Se", "In", "In", "Se", "I", "Bi", "Te", "I", "Bi", "Te", "I", "Bi", "Te", "I", "Bi", "Te", "I", "Bi", "Te", "I", "Bi", "Te", "I", "Bi", "Te"], "cell": [[11.782011, 0.0, 0.0], [-5.891005, 10.203522, 0.0], [0.0, 0.0, 26.600489]], "positions": [[0.0, 2.267449, 7.0], [0.0, 0.0, 8.276036], [0.0, 0.0, 11.062069], [0.0, 2.267449, 12.338105], [-1.963668, 5.668623, 7.0], [-1.963668, 3.401174, 8.276036], [-1.963668, 3.401174, 11.062069], [-1.963668, 5.668623, 12.338105], [-3.927337, 9.069797, 7.0], [-3.927337, 6.802348, 8.276036], [-3.927337, 6.802348, 11.062069], [-3.927337, 9.069797, 12.338105], [3.927337, 2.267449, 7.0], [3.927337, 0.0, 8.276036], [3.927337, 0.0, 11.062069], [3.927337, 2.267449, 12.338105], [1.963669, 5.668623, 7.0], [1.963669, 3.401174, 8.276036], [1.963669, 3.401174, 11.062069], [1.963669, 5.668623, 12.338105], [0.0, 9.069797, 7.0], [0.0, 6.802348, 8.276036], [0.0, 6.802348, 11.062069], [0.0, 9.069797, 12.338105], [7.854674, 2.267449, 7.0], [7.854674, 0.0, 8.276036], [7.854674, 0.0, 11.062069], [7.854674, 2.267449, 12.338105], [5.891006, 5.668623, 7.0], [5.891006, 3.401174, 8.276036], [5.891006, 3.401174, 11.062069], [5.891006, 5.668623, 12.338105], [3.927337, 9.069797, 7.0], [3.927337, 6.802348, 8.276036], [3.927337, 6.802348, 11.062069], [3.927337, 9.069797, 12.338105], [7.042577, 1.141764, 15.812105], [8.725722, 3.085292, 17.889857], [6.201005, 3.571174, 19.600489], [3.676289, 4.057056, 15.812105], [5.359433, 6.000584, 17.889857], [2.834716, 6.486466, 19.600489], [-3.056289, 9.88764, 15.812105], [4.517861, 1.627646, 17.889857], [1.993144, 2.113528, 19.600489], [0.31, 6.972348, 15.812105], [1.993145, 8.915876, 17.889857], [-0.531572, 9.401758, 19.600489], [-0.531572, 2.59941, 15.812105], [1.151572, 4.542938, 17.889857], [-1.373145, 5.02882, 19.600489], [4.517861, 8.429994, 15.812105], [0.31, 0.17, 17.889857], [9.567294, 0.655882, 19.600489], [7.88415, 5.514702, 15.812105], [-2.214716, 7.45823, 17.889857], [7.042577, 7.944112, 19.600489]]}, "relaxed": {"symbols": ["Se", "In", "In", "Se", "Se", "In", "In", "Se", "Se", "In", "In", "Se", "Se", "In", "In", "Se", "Se", "In", "In", "Se", "Se", "In", "In", "Se", "Se", "In", "In", "Se", "Se", "In", "In", "Se", "Se", "In", "In", "Se", "I", "Bi", "Te", "I", "Bi", "Te", "I", "Bi", "Te", "I", "Bi", "Te", "I", "Bi", "Te", "I", "Bi", "Te", "I", "Bi", "Te"], "cell": [[11.782011, 0.0, 0.0], [-5.891005, 10.203522, 0.0], [0.0, 0.0, 26.734946]], "positions": [[0.010215, 2.275968, 7.012816], [-0.001144, -0.005552, 8.304534], [-0.003341, -0.012846, 11.074298], [0.017909, 2.250864, 12.390713], [-1.955713, 5.679094, 7.022812], [-1.957276, 3.40756, 8.329621], [-1.94951, 3.415309, 11.107425], [-1.952083, 5.664337, 12.463666], [-3.918224, 9.053179, 7.017251], [7.855091, 6.790605, 8.349912], [7.853378, 6.776593, 11.134583], [-3.953976, 9.055002, 12.425462], [3.936348, 2.260834, 7.026418], [3.923778, -0.005926, 8.349036], [3.920371, -0.012172, 11.133344], [3.930018, 2.250486, 12.461694], [1.960555, 5.674121, 7.024805], [1.975936, 3.40474, 8.338418], [1.991231, 3.407486, 11.11909], [1.968915, 5.663636, 12.465688], [-0.007028, 9.065488, 7.023741], [0.003396, 6.805802, 8.358235], [0.007688, 6.809066, 11.146356], [-0.001884, 9.080302, 12.467872], [7.850378, 2.279375, 7.021698], [7.842767, 0.009319, 8.334429], [7.82894, 0.021701, 11.113904], [7.87526, 2.288607, 12.43873], [5.887573, 5.666064, 7.028839], [5.888972, 3.403091, 8.356651], [5.886392, 3.405877, 11.143724], [5.877178, 5.67323, 12.468881], [3.909826, 9.065622, 7.014482], [3.92443, 6.803007, 8.346454], [3.920875, 6.802055, 11.129909], [3.912799, 9.093626, 12.405345], [7.028194, 1.124525, 16.009037], [8.716365, 3.086227, 18.050194], [6.199251, 3.568953, 19.719016], [3.681079, 4.070935, 15.997303], [5.362393, 5.994041, 18.049146], [2.832164, 6.484218, 19.702513], [-3.03608, 9.913863, 16.016946], [4.520225, 1.63246, 18.045207], [1.992353, 2.120879, 19.702692], [0.305857, 6.968352, 15.992108], [1.990936, 8.910796, 18.038778], [-0.530165, 9.398791, 19.697152], [-0.558585, 2.607867, 16.039254], [1.151334, 4.546765, 18.039082], [-1.376378, 5.032516, 19.697872], [4.544041, 8.405384, 16.030859], [0.313493, 0.169447, 18.052819], [9.564237, 0.649491, 19.699355], [7.877265, 5.507907, 15.999805], [-2.213142, 7.458171, 18.034006], [7.051268, 7.944425, 19.702521]]}}, "notes_on_the_results": {"warnings": ["One barrier is too near zero for this method to settle the type of alignment."]}, "run_times": ["HSE06 bands of a free sheet in our DFT code, on 12×12 k-points (3 atoms): 35 s on 16 vCPUs (Intel Xeon).", "HSE06 bands of a free sheet with spin–orbit coupling in our DFT code, on 12×12 k-points (3 atoms): 598 s on 16 vCPUs (Intel Xeon).", "r²SCAN bands of a free sheet with spin–orbit coupling in our DFT code, on 24×24 k-points (3 atoms): 79 s on 16 vCPUs (Intel Xeon).", "relaxation in r²SCAN+rVV10, in our DFT code (57 atoms): 70 s on 8 vCPUs (AMD EPYC).", "single point in r²SCAN+rVV10, in our DFT code, 3 runs (21 to 57 atoms): 24 to 68 s each on 8 vCPUs (AMD EPYC, Intel Xeon)."]}